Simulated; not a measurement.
{"formula": "Hf2Ti3In3", "space_group": "Immm", "property": "Bader charges", "method": {"name": "r²SCAN, with Bader's analysis of the density", "program": "our DFT code", "known_error": "In our tests on over 100 crystals, our DFT code's and VASP's mean charges of an element differed by 0.01 e in the median, and by about 0.3 e at most, in perchlorates, where our DFT code's match a calculation with all the electrons."}, "notes": ["Sites are numbered by element in the order of the structure's list, and are given only where an element's atoms differ by 0.05 e or more.", "A Bader charge is not an oxidation state: in a salt it's usually smaller, and in an alloy it also counts how the atoms share the space.", "Our own script averages the atoms' charges, and gives any maximum of the density on a bond between two like atoms of a non-metal or metalloid to those atoms.", "Electrons between the atoms, as in an electride, count as an atom's unless the density has a maximum there.", "The values leave out spin–orbit coupling.", "The remaining notes are on the crystal's structure and ground state.", "r²SCAN can give a metal moments that are too large, or that the real one lacks, and can choose the wrong order."], "values": {"mean_charges_e": {"Hf": 0.41, "Ti": 0.8, "In": -1.07}, "charges_of_unlike_sites_e": {"Ti1": 0.88, "Ti2": 0.76, "In1": -0.92, "In2": -1.15}, "mean_basin_volumes_Å3": {"Hf": 19.9, "Ti": 14.5, "In": 25.6}}, "structure": {"cell": {"a": 4.301, "b": 4.225, "c": 17.641}, "sites": [["Hf", "4i", 0, 0, 0.2459], ["Ti", "2a", 0, 0, 0], ["Ti", "4j", 0.5, 0, 0.3803], ["In", "2c", 0.5, 0.5, 0], ["In", "4j", 0.5, 0, 0.1243]], "relaxed_in": "r²SCAN", "starting_structure": "a calculated one from the Alexandria database"}, "ground_state": {"method": "r²SCAN", "program": "our DFT code", "energy_above_hull_meV_per_atom": 13, "magnetic_order": "antiferromagnetic"}, "run_times": {"this_property": ["Our DFT code, r²SCAN single point with Bader charges (16 atoms, 288 k-points, spin-polarised): 92 s on 16 vCPUs (Intel Xeon)."]}}